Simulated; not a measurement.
{"formula": "MoGeAs", "space_group": "C2/m", "property": "relaxed structure and formation energy", "method": {"name": "r²SCAN", "program": "dft", "known_error": "On compounds other than oxides and halides in our tests, it missed measured formation enthalpies by 0.06 eV per atom and volumes by 1.6% on average. Its competing phases and elements may have used any of our builds. Put on one zero, their energies agreed within 0.13 meV per atom in nine of ten, but about one magnetic run in fifty ended in another state."}, "notes": ["A learned potential took the relaxation's first steps, and DFT finished it. No distortion of lower symmetry was looked for, except any that an order of spins or orbitals brings, so the crystal may be unstable against one.", "The hull is built from a list of measured and predicted phases of these elements, in the same method. Most of those were relaxed by a learned potential and then loosely by DFT, which in a few left the potential's cell as it was.", "In our tests the cohesive energies of 22 transition metals missed by 0.4 eV per atom on average, and a compound carries its elements' errors in proportion.", "The states at the Fermi level are averaged over about 0.1 eV.", "The formation energy is relative to bcc Mo, diamond Ge and black As (not its usual form).", "Our list of phases has no other structure of this formula, so none was compared.", "The relaxed crystal is itself among the listed phases, one from the Materials Project."], "structure": {"cell": {"a": 9.211, "b": 3.284, "c": 7.697, "beta": 119.68}, "sites": [["Mo", "4i", 0.1542, 0, 0.2022], ["Ge", "4i", 0.3938, 0, 0.0985], ["As", "4i", 0.1451, 0, 0.5366]], "relaxed_in": "r²SCAN", "before_relaxation": {"source": "a calculated one from the Materials Project", "space_group": "C2/m", "cell": {"a": 9.308, "b": 3.298, "c": 7.731, "beta": 119.62}, "sites": [["Mo", "4i", 0.1545, 0, 0.2013], ["Ge", "4i", 0.3961, 0, 0.1032], ["As", "4i", 0.1455, 0, 0.5363]]}}, "values": {"formation_energy_eV_per_atom": -0.159, "energy_above_hull_meV_per_atom": 55, "cohesive_energy_eV_per_atom": 4.29, "band_gap_eV": 0.0, "states_at_fermi_level_per_eV_per_atom": 0.11, "unenhanced_sommerfeld_coefficient_mJ_per_K2_per_mol_of_atoms": 0.26, "density_g_per_cm3": 8.0, "volume_Å3_per_atom": 16.86, "magnetic_order": "none", "dimensions_of_bonding": 3, "is_polar": false, "nearest_neighbours_Å": {"As–As": 2.44, "Mo–As": 2.54, "Mo–Ge": 2.68}, "neighbours": {"Mo": "3 As (2 at 2.54 and 1 at 2.62 Å), 5 Ge (2 at 2.68 and 3 at 2.69 Å) and 3 Mo (1 at 3.00 and 2 at 3.28 Å)", "Ge": "5 Mo (2 at 2.68 and 3 at 2.69 Å) and 3 Ge (2 at 2.83 and 1 at 3.01 Å)", "As": "3 As (1 at 2.44 and 2 at 2.80 Å) and 3 Mo (2 at 2.54 and 1 at 2.62 Å)"}, "lowest_mixture_of_other_formulas": [{"formula": "Mo2As3", "space_group": "C2/m", "share_of_atoms": 0.556, "formation_energy_eV_per_atom": -0.299, "structure_is_from": "the Materials Project"}, {"formula": "MoGe2", "space_group": "Pnma", "share_of_atoms": 0.333, "formation_energy_eV_per_atom": -0.144, "structure_is_from": "the Materials Project"}, {"formula": "Ge", "share_of_atoms": 0.111}], "energy_above_that_mixture_meV_per_atom": 55}, "notes_on_the_results": {"notes": ["Through its 3 As, Mo shares edges with 2 Mo, and corners with 2 Mo (Mo–As–Mo 80°). That count leaves out Ge.", "No lower state came from starting with parallel spins.", "It has no gap, as the valence and conduction bands overlap, by at least 0.28 eV."]}, "run_times": {"relaxation_and_ground_state": ["The learned potential PET-MAD, first guess at the structure, which DFT may not use (6 atoms): 18 s on 4 vCPUs (Intel Xeon).", "r²SCAN single point, 5 runs (6 atoms): from 6 s (108 k-points, spin-polarised) to 20 s (972 k-points) on 4 vCPUs, summing to 58 s.", "r²SCAN relaxation (6 atoms, 400 k-points, 7 steps): 33 s on 4 vCPUs (Intel Xeon Platinum 8259CL).", "r²SCAN single point with band energies, 4 runs (6 atoms, 480 k-points): from 8 s (bands at 30 k-points) to 61 s (bands at 577 k-points) on 4 vCPUs, summing to 2.2 min.", "Together these used 16 vCPU-minutes."]}}